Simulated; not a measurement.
{"formula": "EuUI6", "space_group": "C2/c", "property": "refractive index and optical absorption", "method": {"name": "r²SCAN+rVV10 by independent particles, moved to HSE06's gap, without excitons, local fields, phonons or spin–orbit coupling", "program": "dft"}, "notes": ["Coordinates of k are in the reciprocal axes of the conventional cell.", "The remaining notes are on the crystal's structure and ground state.", "r²SCAN can make the volume of a compound of divalent Eu 5% too small.", "A partly filled 5f shell has several states in r²SCAN, and a calculation can end in one that is up to 0.1 eV per atom above the lowest, with another gap and another ranking of the magnetic orders.", "The ground state's moments on uranium are the spins alone, without the orbital moments that spin–orbit coupling brings. The real moments on uranium, and their order, may be quite different, or they may vanish.", "The ground state's band edges weren't searched for again with spin–orbit coupling, so its gap with that may be too wide. The ground state's two gaps alone don't show whether spin–orbit coupling has inverted the bands.", "r²SCAN+rVV10 can choose the wrong magnetic order, or give one to a crystal that really has none."], "caution": "Some of these results are doubtful; see the notes after them.", "values": {"refractive_index_at_589_nm": null, "onset_of_direct_absorption_at_1_per_μm_eV": null}, "structure": {"cell": {"a": 7.745, "b": 13.294, "c": 14.244, "beta": 100.21}, "sites": [["Eu", "4e", 0, 0.0809, 0.25], ["U", "4e", 0, 0.4162, 0.25], ["I", "8f", 0.1148, 0.2564, 0.1217], ["I", "8f", 0.1169, 0.4221, 0.6249], ["I", "8f", 0.1384, 0.0842, 0.6214]], "relaxed_in": "r²SCAN+rVV10", "starting_structure": "a calculated one from the Open Quantum Materials Database"}, "ground_state": {"method": "r²SCAN+rVV10", "program": "dft", "energy_above_hull_meV_per_atom": 0, "magnetic_order": "ferromagnetic", "kind_of_order_is_decided_in_this_method": false}, "notes_on_the_results": {"notes": ["The unshifted direct gap is under 0.15 eV. The dipoles grow as one over that gap, and a shift doesn't shrink them, so the absorption near the edge can be far too high. So none of the figures in these notes is given as a value.", "Optical spectrum by independent particles, in the DFT code with r²SCAN+rVV10, without excitons, local fields, phonons or spin–orbit coupling. Every transition is moved up by 1.28 eV, which makes the least direct gap 1.38 eV, as in HSE06. That is also its band gap, to within 0.02 eV.", "The transition across r²SCAN+rVV10's least direct gap, at a point near k = (0.58, 0, −0.42), is forbidden or nearly so: its Kane energy 2|p|²/m is under 0.01 eV. No transition at that point up to 3.0 eV higher has a mean Kane energy of 1 eV. But absorption is strong just above that gap, from transitions at other k-points, so this one doesn't describe the edge, which is given no Kane energy.", "Averaged over polarisations, absorption reaches 1 per μm (10⁴ cm⁻¹) at 1.38 eV, which is 0.01 eV above the band gap of 1.37 eV, and 10 per μm at 1.38 eV. At 589 nm (2.10 eV) it is 4.7 per μm.", "Up to 8 eV, the mean ε₂, smoothed by 0.1 eV, has peaks of 0.51 at 2.2 eV and 4.8 at 6.0 eV.", "With the ions held, the mean permittivity is 5.21 in the static limit, for a long-wave index of 2.28 and a birefringence of 0.501. At 589 nm the mean refractive index is 1.80 (1.50 along b, 1.83 at 3° from a and 2.07 nearly perpendicular to the ab plane), with a birefringence of 0.574. That photon's energy lies above the direct gap, so the index there is the real part of a complex one, and can change fast with the wavelength. The mean index rises by 0.2554 from 656 to 486 nm, for an Abbe number of 3.1, which doesn't count, since the crystal absorbs at or near those wavelengths.", "Sunlight (AM1.5G) offers 33.9 mA/cm² above the band gap of 1.37 eV, of which a film 500 nm thick on a mirror, with no reflection at its front, absorbs 25.4. With only the radiative loss of a perfect absorber with that gap, the film's efficiency would be 25.1%.", "The shift exceeds the gap that it corrects, so the strength of the absorption near the edge is uncertain. In a magnet one shift for all transitions is crude, and those within an ion's own shell, which colour many such crystals, are missing. Local fields would lower the index and the absorption most for light polarised perpendicular to its layers. With uranium, spin–orbit coupling could lower the edge by anything from almost nothing to about 1.2 eV, and no value from this spectrum is corrected for that. If p, d or f levels of uranium and I form a band edge, spin–orbit coupling mixes them, which can brighten a weak or forbidden transition, though not one that parity forbids. r²SCAN+rVV10 misplaces the f levels of Eu and uranium, so the transitions from or to them are unreliable.", "The remaining notes are on the crystal's structure and ground state.", "The magnetic order is undecided, since the lowest states are too close to rank with confidence.", "r²SCAN puts europium's filled 4f states too high, so the real gap may be much wider than r²SCAN's. r²SCAN puts the filled 5f levels of uranium too high and the empty ones too low, so the real gap may be much wider than r²SCAN's, as it was by 1.5 to 2 eV in our tests of three dioxides."], "on_the_method": {"known_error": "Our tests don't cover a spectrum that fails its checks."}}, "run_times": {"this_property": ["HSE06 single point with band energies, 2 runs (16 atoms, 12 k-points, bands at 6 k-points, spin-polarised): 21 to 28 min each on 32 vCPUs (AMD EPYC).", "PBEsol+U single point, 3 runs (16 atoms, 4 k-points, spin-polarised): 28 s to 5.4 min each on 4 vCPUs (AMD EPYC), summing to 7.2 min.", "PBEsol+U search for the lowest filling of the orbitals (16 atoms, 4 k-points, spin-polarised, light settings): 3.8 min on 4 vCPUs (AMD EPYC).", "r²SCAN+rVV10 single point with independent-particle optics, with its SCF unconverged, 4 runs (16 atoms, 144 k-points, spin-polarised): from 11 min (166 empty bands) to 23 min (1 k-point for the optics, 71 empty bands) on 16 vCPUs (AMD EPYC), summing to 66 min.", "r²SCAN+rVV10 single point with independent-particle optics, 2 runs (16 atoms, 144 k-points, spin-polarised): 39 min (1 k-point for the optics, 71 empty bands) and 72 min (166 empty bands, k·p interpolation between the k-points) on 32 vCPUs (Intel Xeon).", "Together these used 104 vCPU-hours."]}}